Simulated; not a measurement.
{"material": "amorphous Zr₀.₉Al₀.₁O₁.₉₅ on Si", "family": "amorphous insulators on silicon, germanium and other cubic channels", "design": {"channel": "Si", "host": "Zr", "guest": "Al", "share": 0.1, "nitrogen": 0}, "what": "one cell of amorphous Zr₀.₉Al₀.₁O₁.₉₅", "formula": "Al4Zr31O68", "method": "Quenched from the melt with the learned potential PET-MAD, which also gave the vibrations, and relaxed with its cell in r²SCAN (our DFT code). The gap with vibrations is from one snapshot, so its difference from the gap at rest is noisy. A gap is at Γ. It passes over one filled level for every 20 anions, and up to as many empty ones that are spread over fewer than ten atoms. The optical permittivity is from r²SCAN in VASP.", "check_against_measurements": {"summary": "This method failed its check, against internal photoemission from one group on 12 channels and photoemission from seven groups on silicon. Between channels, a change in the insulator's conduction edge over the channel's valence edge was 0.68 eV off (root mean square), where 0.5 was allowed and predicting no change gives 0.70. A change of insulator was 0.69 eV off for electrons, against 0.64, and 0.87 for holes, against 0.92. Without silica, both were about twice as far off as predicting no change. Against internal photoemission, the conduction edges of insulators other than silica lay 0.5 eV too low on silicon, on average, and 0.5 eV too high on germanium. Barriers for holes were 0.7 eV too high on average, and Al₂O₃'s and HfO₂'s on silicon 0.9 to 2.3 eV too high. Nine of the alloy channels weren't compared, SiGe among them. The channel's gap, which the barrier for electrons subtracts, is unchecked, as are the density, the permittivity and the bonds.", "properties": {}}, "caveats": ["By our own rule, a cell is partly crystallised if its cations' strongest Bragg peak is over half a perfect crystal's. Glassy ones have 0.15 to 0.4 of it, and some lie between.", "The hybrid's gaps of these glasses can miss those of real films by about 2 eV either way. Silica's is 9.9 eV against a measured 8.9 (Afanas'ev and Stesmans, 2000)."], "quench_ps": 13.8, "partly_crystallised": false, "density_g_cm3": 4.949, "optical_permittivity_zz": 4.291, "gap_ev": {"r2scan": 4.266, "hse06": 5.339, "dielectric_dependent_pbe0": 5.947, "dielectric_dependent_pbe0_with_vibrations": 5.422}, "cations": {"Al": {"anions_around": 4.75, "median_bond_angstrom": 1.832}, "Zr": {"anions_around": 6.258, "median_bond_angstrom": 2.121}}, "largest_force_left_ev_angstrom": 0.035, "structure_from_learned_potential": {"lattice_angstrom": [[11.06, 0.0, 0.0], [0.0, 11.06, 0.0], [0.0, 0.0, 11.06]], "sites_fractional": [["O", 0.2611, 0.7683, 0.4222], ["Zr", 0.2621, 0.9602, 0.2316], ["Zr", 0.6642, 0.7567, 0.5561], ["Zr", 0.0701, 0.5028, 0.9324], ["O", 0.5528, 0.7258, 0.0433], ["O", 0.003, 0.6188, 0.5476], ["O", 0.287, 0.0098, 0.5953], ["Zr", 0.9772, 0.0335, 0.7045], ["Zr", 0.4548, 0.9605, 0.5523], ["Zr", 0.0181, 0.754, 0.1627], ["O", 0.1466, 0.0171, 0.3604], ["O", 0.9408, 0.3778, 0.5408], ["Zr", 0.1577, 0.2794, 0.7783], ["Zr", 0.4801, 0.1358, 0.3225], ["O", 0.9948, 0.3765, 0.7883], ["O", 0.6404, 0.9357, 0.6229], ["O", 0.8388, 0.6614, 0.2217], ["O", 0.3753, 0.5758, 0.5903], ["Zr", 0.6337, 0.685, 0.21], ["O", 0.4516, 0.4799, 0.3366], ["Zr", 0.5443, 0.4571, 0.973], ["Al", 0.2797, 0.0286, 0.7589], ["O", 0.7278, 0.2714, 0.4435], ["O", 0.1176, 0.1466, 0.652], ["O", 0.6431, 0.865, 0.894], ["O", 0.8121, 0.4745, 0.3596], ["O", 0.3919, 0.8993, 0.0839], ["Zr", 0.9124, 0.2959, 0.3787], ["O", 0.5562, 0.4158, 0.5435], ["Zr", 0.5721, 0.9264, 0.0721], ["O", 0.0296, 0.9158, 0.5482], ["O", 0.7572, 0.1239, 0.738], ["Zr", 0.8477, 0.2779, 0.8718], ["O", 0.7873, 0.3105, 0.2098], ["O", 0.4157, 0.708, 0.8767], ["O", 0.4923, 0.7893, 0.5014], ["O", 0.5932, 0.0838, 0.9672], ["Zr", 0.3108, 0.6073, 0.7632], ["O", 0.2017, 0.7902, 0.1673], ["O", 0.2045, 0.4677, 0.7922], ["O", 0.829, 0.1474, 0.0281], ["O", 0.0133, 0.5874, 0.0882], ["Zr", 0.723, 0.118, 0.5406], ["O", 0.9192, 0.8753, 0.768], ["O", 0.671, 0.3218, 0.9541], ["O", 0.2371, 0.4924, 0.4106], ["Al", 0.4106, 0.4034, 0.1928], ["O", 0.3474, 0.2393, 0.4138], ["O", 0.661, 0.5082, 0.1469], ["Al", 0.5811, 0.7161, 0.8768], ["O", 0.9377, 0.1292, 0.2772], ["O", 0.0083, 0.8613, 0.0113], ["Zr", 0.3625, 0.4004, 0.5151], ["O", 0.1879, 0.7278, 0.6958], ["O", 0.1463, 0.9484, 0.7946], ["O", 0.7472, 0.0128, 0.4043], ["O", 0.9034, 0.407, 0.9929], ["O", 0.4422, 0.3071, 0.0501], ["O", 0.987, 0.1555, 0.8443], ["Zr", 0.6367, 0.4214, 0.3714], ["O", 0.1973, 0.6604, 0.9416], ["O", 0.5451, 0.3022, 0.2517], ["O", 0.9835, 0.6158, 0.8144], ["O", 0.353, 0.1181, 0.1891], ["O", 0.2755, 0.1548, 0.8626], ["Zr", 0.353, 0.7129, 0.0616], ["Zr", 0.9217, 0.9682, 0.3951], ["Zr", 0.1182, 0.762, 0.526], ["Zr", 0.3962, 0.657, 0.4063], ["O", 0.1033, 0.2708, 0.4017], ["O", 0.6332, 0.6341, 0.3946], ["Zr", 0.8595, 0.4788, 0.1571], ["Zr", 0.9661, 0.0537, 0.1109], ["O", 0.4426, 0.9956, 0.752], ["Zr", 0.9178, 0.497, 0.6661], ["O", 0.9105, 0.1109, 0.5344], ["Zr", 0.6184, 0.0149, 0.803], ["O", 0.7658, 0.5923, 0.5898], ["O", 0.0071, 0.4204, 0.2623], ["Zr", 0.0585, 0.7932, 0.8461], ["O", 0.1528, 0.3301, 0.9699], ["O", 0.3955, 0.9774, 0.3687], ["Zr", 0.2009, 0.1444, 0.4856], ["O", 0.4695, 0.4639, 0.8025], ["O", 0.5353, 0.1173, 0.5053], ["O", 0.2582, 0.3525, 0.1958], ["O", 0.6581, 0.5732, 0.8879], ["O", 0.5913, 0.6925, 0.7111], ["O", 0.7663, 0.3988, 0.7399], ["Zr", 0.6225, 0.5036, 0.7017], ["O", 0.681, 0.8528, 0.1906], ["O", 0.023, 0.7448, 0.354], ["O", 0.1468, 0.0766, 0.1036], ["Zr", 0.667, 0.2165, 0.1051], ["Zr", 0.8763, 0.6427, 0.4121], ["Al", 0.1577, 0.3935, 0.3124], ["O", 0.5991, 0.0723, 0.1973], ["O", 0.9291, 0.9116, 0.2169], ["O", 0.4076, 0.5308, 0.085], ["O", 0.2751, 0.3009, 0.6311], ["O", 0.8163, 0.8042, 0.4655], ["O", 0.4425, 0.713, 0.2422], ["Zr", 0.2726, 0.2166, 0.0477]]}, "structure_after_r2scan": {"lattice_angstrom": [[10.956, -0.115, -0.189], [-0.115, 11.208, -0.247], [-0.189, -0.247, 11.004]], "sites_fractional": [["O", 0.2616, 0.7678, 0.4337], ["Zr", 0.2674, 0.9676, 0.2213], ["Zr", 0.6674, 0.7597, 0.5663], ["Zr", 0.0703, 0.5021, 0.9338], ["O", 0.5566, 0.7268, 0.0484], ["O", 0.9992, 0.6217, 0.5494], ["O", 0.2866, 0.004, 0.5781], ["Zr", 0.9889, 0.021, 0.7035], ["Zr", 0.4551, 0.9562, 0.5438], ["Zr", 0.0184, 0.7549, 0.1683], ["O", 0.1606, 0.0252, 0.3504], ["O", 0.9455, 0.3726, 0.5377], ["Zr", 0.1571, 0.2837, 0.7766], ["Zr", 0.4933, 0.1369, 0.3269], ["O", 0.9931, 0.3766, 0.7861], ["O", 0.6385, 0.9341, 0.6315], ["O", 0.8347, 0.6605, 0.2195], ["O", 0.3809, 0.5767, 0.591], ["Zr", 0.6345, 0.6847, 0.2138], ["O", 0.4548, 0.48, 0.3372], ["Zr", 0.5438, 0.4543, 0.9703], ["Al", 0.272, 0.0369, 0.7433], ["O", 0.727, 0.2728, 0.4387], ["O", 0.136, 0.1332, 0.6583], ["O", 0.6418, 0.8689, 0.9028], ["O", 0.8174, 0.4738, 0.3577], ["O", 0.3962, 0.8939, 0.0849], ["Zr", 0.9134, 0.2991, 0.3679], ["O", 0.5578, 0.4145, 0.5445], ["Zr", 0.577, 0.9257, 0.0802], ["O", 0.0298, 0.9218, 0.5351], ["O", 0.7254, 0.1447, 0.749], ["Zr", 0.8419, 0.2775, 0.8629], ["O", 0.7925, 0.3107, 0.201], ["O", 0.4176, 0.7057, 0.8786], ["O", 0.4983, 0.7835, 0.4981], ["O", 0.5769, 0.0818, 0.9745], ["Zr", 0.3089, 0.6077, 0.7602], ["O", 0.2034, 0.7928, 0.1698], ["O", 0.2014, 0.4702, 0.79], ["O", 0.8263, 0.1368, 0.0273], ["O", 0.0133, 0.5889, 0.0903], ["Zr", 0.7178, 0.1386, 0.5542], ["O", 0.9237, 0.865, 0.7595], ["O", 0.6702, 0.3203, 0.9496], ["O", 0.2411, 0.4928, 0.4074], ["Al", 0.4166, 0.4032, 0.1896], ["O", 0.3537, 0.2376, 0.4134], ["O", 0.6578, 0.5049, 0.1446], ["Al", 0.5844, 0.7172, 0.883], ["O", 0.9246, 0.1243, 0.2863], ["O", 0.0065, 0.8602, 0.014], ["Zr", 0.3651, 0.4008, 0.5145], ["O", 0.1861, 0.7252, 0.6982], ["O", 0.1497, 0.9447, 0.7911], ["O", 0.7243, 0.0191, 0.4176], ["O", 0.9052, 0.4056, 0.9904], ["O", 0.4483, 0.3063, 0.0487], ["O", 0.9795, 0.1578, 0.8302], ["Zr", 0.6386, 0.4256, 0.3766], ["O", 0.1981, 0.661, 0.9441], ["O", 0.5479, 0.3019, 0.2534], ["O", 0.9837, 0.6143, 0.8168], ["O", 0.3639, 0.1203, 0.1826], ["O", 0.2761, 0.1594, 0.8592], ["Zr", 0.3541, 0.7096, 0.0641], ["Zr", 0.8938, 0.972, 0.4001], ["Zr", 0.1149, 0.7672, 0.5275], ["Zr", 0.3879, 0.6525, 0.4067], ["O", 0.1058, 0.2698, 0.3925], ["O", 0.6484, 0.6312, 0.3957], ["Zr", 0.8588, 0.4786, 0.1531], ["Zr", 0.9602, 0.0482, 0.1158], ["O", 0.4343, 0.9964, 0.7459], ["Zr", 0.9208, 0.4966, 0.6619], ["O", 0.9002, 0.1038, 0.555], ["Zr", 0.6073, 0.0157, 0.8086], ["O", 0.7668, 0.592, 0.5938], ["O", 0.0098, 0.4184, 0.2561], ["Zr", 0.0605, 0.7897, 0.8486], ["O", 0.1586, 0.3344, 0.9659], ["O", 0.41, 0.9752, 0.3566], ["Zr", 0.2047, 0.1496, 0.4826], ["O", 0.47, 0.4622, 0.7965], ["O", 0.5305, 0.1198, 0.5175], ["O", 0.2629, 0.3491, 0.1936], ["O", 0.6596, 0.5749, 0.8929], ["O", 0.5971, 0.6949, 0.7181], ["O", 0.767, 0.4007, 0.7347], ["Zr", 0.626, 0.5093, 0.7061], ["O", 0.6773, 0.8537, 0.2103], ["O", 0.0253, 0.7306, 0.3546], ["O", 0.1413, 0.0829, 0.0992], ["Zr", 0.6603, 0.2175, 0.0996], ["Zr", 0.8697, 0.6446, 0.4123], ["Al", 0.1602, 0.3901, 0.3066], ["O", 0.6112, 0.0769, 0.2012], ["O", 0.9288, 0.9089, 0.2245], ["O", 0.4076, 0.5268, 0.0807], ["O", 0.2661, 0.3076, 0.6226], ["O", 0.8149, 0.8081, 0.4699], ["O", 0.4404, 0.7049, 0.2459], ["Zr", 0.272, 0.2146, 0.0449]]}, "run_times": ["r²SCAN and HSE06 on the channel's crystal in our DFT code (8 atoms): 26 s on 16 vCPUs (Intel Xeon).", "melt, quench and vibrations of the glass with PET-MAD, 6 runs (103 atoms): 2,084 to 2,220 s each on 4 vCPUs (AMD EPYC).", "r²SCAN relaxation of the glass in our DFT code, 6 runs (103 atoms): 127 to 911 s each on 16 vCPUs (AMD EPYC, Intel Xeon).", "levels of the glass in our DFT code, once with HSE06 and twice with dielectric-dependent PBE0, 6 runs (103 atoms): 203 to 425 s each on 16 vCPUs (AMD EPYC, Intel Xeon).", "melt and quench of the insulator on the channel with PET-MAD, 10 runs (216 atoms): 634 to 1,511 s each on 16 vCPUs (AMD EPYC, Intel Xeon).", "r²SCAN relaxation of the stack in our DFT code, 10 runs (216 atoms): 93 to 169 s each on 16 vCPUs (AMD EPYC, Intel Xeon)."]}